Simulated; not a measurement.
{"formula": "MnTa2O6", "space_group": "Pbcn", "property": "electronic permittivity and Born charges", "method": {"name": "HSE06 perturbation theory, with the ions held, on the structure from r²SCAN+U (U = 1.7 eV on Mn), in its magnetic order", "program": "dft", "known_error": "In our tests of HSE06 on 15 magnetic insulators, beside four in which it gave no value or didn't finish, the electronic permittivity was typically 6% from the measured one, and no crystal's mean error was much over 10%, except in two compounds of Eu, whose values were 20 and 51% too high."}, "notes": ["The indices and the reflectance, at normal incidence, hold well below the gap and above the vibrations, and the polarisability is by Clausius and Mossotti's relation. A single permittivity is a mean over directions, and the single index and the reflectance follow from the mean electronic permittivity. The principal indices are listed lowest first, and the birefringence is their spread.", "Tensors have x along a and y in the plane of a and b, and a Born tensor is that of the atom at its site's listed position, with a row for each direction of the field. An element's sites are numbered in the structure's order.", "The structure's stability wasn't tested in HSE06.", "The values leave out spin–orbit coupling.", "The remaining notes are on the crystal's structure and ground state.", "In our tests on oxides of divalent Mn or Ni, the gap in r²SCAN with a U was mostly too narrow, by up to 1.8 eV.", "r²SCAN+U can choose the wrong magnetic order, or give one to a crystal that really has none."], "caution": "Some of these results are doubtful; see the notes after them.", "structure": {"cell": {"a": 14.458, "b": 5.787, "c": 5.091}, "sites": [["Mn", "4c", 0, 0.1732, 0.25], ["Ta", "8d", 0.1624, 0.3234, 0.7354], ["O", "8d", 0.0821, 0.1172, 0.5956], ["O", "8d", 0.0996, 0.4014, 0.0589], ["O", "8d", 0.2442, 0.3716, 0.4101]], "relaxed_in": "r²SCAN+U (U = 1.7 eV on Mn)", "starting_structure": "a measured one from the Crystallography Open Database"}, "values": {"electronic_permittivity": 4.39, "refractive_index": 2.09, "principal_refractive_indices": [2.067, 2.078, 2.139], "birefringence": 0.071, "reflectance_below_the_gap": 0.125, "electronic_polarisability_Å3_per_formula_unit": 13.5, "electronic_permittivity_tensor": [[4.32, 0, 0], [0, 4.27, 0], [0, 0, 4.57]], "born_charges_e": [{"site": "Mn", "mean": 2.83, "tensor": [[3.31, 0, 0.04], [0, 2.62, 0], [-0.05, 0, 2.55]]}, {"site": "Ta", "mean": 5.93, "tensor": [[5.29, -0.02, 0.33], [-0.63, 5.76, 0.46], [0.23, -0.53, 6.74]]}, {"site": "O1", "mean": -2.22, "tensor": [[-2.47, -1.17, -0.77], [-1.17, -2.39, -0.56], [-0.71, -0.38, -1.79]]}, {"site": "O2", "mean": -2.49, "tensor": [[-1.81, -0.39, 0.49], [-0.33, -2.37, -0.92], [0.64, -1.02, -3.3]]}, {"site": "O3", "mean": -2.63, "tensor": [[-2.66, 1.11, 1.15], [1.24, -2.31, -0.24], [1.22, -0.08, -2.92]]}]}, "measured": ["Measured: size of the birefringence 0.15 (manganotantalite, single crystal, at 589 nm)."], "ground_state": {"method": "r²SCAN+U", "program": "dft", "energy_above_hull_meV_per_atom": 0, "magnetic_order": "antiferromagnetic"}, "notes_on_the_results": {"notes": ["The field's k-mesh was a little too coarse. So HSE06's response is corrected by half of the change that PBEsol+U shows from that mesh to a converged one, since HSE06's electronic permittivity changed by about that share in our tests. Uncorrected, the mean electronic permittivity is 4.37."]}, "run_times": {"this_property": ["HSE06 single point (36 atoms, 9 k-points, spin-polarised): 70 s on 16 vCPUs (AMD EPYC).", "HSE06 DFPT permittivity and Born charges with their ground state (36 atoms, 9 k-points, spin-polarised): 21 min on 32 vCPUs (AMD EPYC).", "PBEsol+U single point (36 atoms, 24 k-points, spin-polarised): 47 s on 4 vCPUs (AMD EPYC).", "PBEsol+U single point (36 atoms, 100 k-points, spin-polarised): 50 s on 16 vCPUs (AMD EPYC).", "PBEsol+U single point with band energies, 3 runs (36 atoms, 100 k-points, spin-polarised): from 43 s (bands at 15 k-points) to 77 s (bands at 49 k-points) on 16 vCPUs (AMD EPYC), summing to 3.0 min.", "PBEsol+U DFPT permittivity and Born charges with their ground state, 2 runs (36 atoms, spin-polarised): 2.3 min (9 k-points) and 8.0 min (24 k-points, 96-point k-mesh for the field's response in a reduced basis) on 16 vCPUs (AMD EPYC).", "Together these used 16 vCPU-hours."]}}